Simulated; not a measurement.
{"formula": "Hf2CrAl3", "space_group": "P6_3/mmc", "property": "magnetic ground state among collinear orders", "method": {"name": "r²SCAN", "program": "dft", "known_error": "On metals of V to Ni other than oxides and halides in our tests, it told rightly whether a magnet has a net moment or is an antiferromagnet in 82 of 96, made strong magnets' net moments 14% too large on average, and gave moments to 13 of 22 that have no magnetic order. Its competing phases and elements may have used any of our builds. Put on one zero, their energies agreed within 0.13 meV per atom in nine of ten, but about one magnetic run in fifty ended in another state."}, "notes": ["The moments are spins alone, and a site's is that within a sphere whose radius is about 0.4 of its atom's shortest bond.", "The values with spin–orbit coupling rest on a further run, with no atom moved and the spins started along c. All the others leave it out.", "Moments that are too large can reverse the polarisation's sign, as they do in iron.", "In our tests r²SCAN made most magnetic metals' net moments too large, a few by over half. A weak moment can be several times too large, and even a large one may not be real."], "caution": "Some of these results are doubtful; see the notes after them.", "structure": {"cell": {"a": 5.285, "c": 8.513}, "sites": [["Hf", "4f", "1/3", "2/3", 0.0553], ["Cr", "2a", 0, 0, 0], ["Al", "6h", 0.8305, 0.661, 0.25]], "relaxed_in": "r²SCAN", "starting_structure": "a calculated one from the Alexandria database"}, "values": {"magnetic_order": "ferromagnetic", "kind_of_order_is_decided_in_this_method": true, "net_moment_μB_per_formula_unit": 2.33, "magnetisation_T": 0.26, "site_moments_μB": {"Hf": -0.31, "Cr": 3.01}, "spin_polarisation_at_fermi_level_percent": -3, "with_spin_orbit": {"sizes_of_spin_moments_μB": {"Hf": 0.31, "Cr": 2.99}, "net_spin_moment_μB_per_formula_unit": 2.31}, "without_it_on_the_same_k_points": {"sizes_of_spin_moments_μB": {"Hf": 0.31, "Cr": 2.99}, "net_spin_moment_μB_per_formula_unit": 2.3}, "list_of_orders": [{"order": "parallel spins", "energy_meV_per_magnetic_atom": 0}, {"order": "spins opposed in none of the Cr–Cr pairs at 4.26 Å and 1/3 at 5.29 Å", "energy_meV_per_magnetic_atom": 24}, {"order": "spins opposed in half of the Cr–Cr pairs at 4.26 Å and none at 5.29 Å", "energy_meV_per_magnetic_atom": 70}, {"order": "spins opposed in none of the Cr–Cr pairs at 4.26 Å and 2/3 at 5.29 Å", "energy_meV_per_magnetic_atom": 75}, {"order": "spins opposed in all of the Cr–Cr pairs at 4.26 Å and none at 5.29 Å", "energy_meV_per_magnetic_atom": 179}]}, "ground_state": {"method": "r²SCAN", "program": "dft", "energy_above_hull_meV_per_atom": 0}, "notes_on_the_results": {"notes": ["By their coarse meshes of k-points, the list's energies can be several meV off.", "The polarisation is averaged over about 0.1 eV, and is negative since it favours the minority spin.", "The opposed moments on Hf are too small to count in the order's name, and over 0.5 μB they would make it ferrimagnetic.", "This is the lowest state found from eight collinear starts. The list's distances and energies, per Cr, are from rougher runs with fewer k-points, on the structure relaxed from parallel spins. With the two compared states relaxed and with the full k-points, the best other state lies 10.1 meV per Cr higher. The best other state turns over less often than the simplest orders do, as with two layers up and two down, or unevenly, as with one spin in four. Against parallel spins, the lowest of the simplest lies at +63 meV per Cr with the full k-points. The list leaves out further states, from +134 up."]}}